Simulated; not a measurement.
{"formula": "ZnMn3O7", "space_group": "R-3", "property": "band gap and magnetic moments under pressure", "method": {"name": "r²SCAN+U+rVV10 (U = 1.7 eV on Mn), from cells of slightly less and more volume with the shape and atoms relaxed, at 0 K", "program": "dft", "known_error": "In our tests of r²SCAN on nine mostly stiff crystals without moments, the gap's dE/d ln V was on average 1.0 eV from the measured one and its dE/dP 7 meV per GPa, though a soft crystal's error per GPa can be many times that, and those tests say nothing of a magnet's slopes."}, "notes": ["The remaining notes are on the crystal's structure and ground state.", "A crystal with this formula and space group has been made, but this one began from another, predicted structure, and needn't have the same arrangement of atoms.", "In our tests on oxides, the gap in r²SCAN with a U missed measured ones by 0.5 eV on average, and was about as often too wide as too narrow.", "r²SCAN+U+rVV10 can choose the wrong magnetic order, or give one to a crystal that really has none."], "caution": "The crystal's structure or ground state is in some doubt; see the notes after the results.", "values": {"gap_slope_with_pressure_meV_per_GPa": 16.6, "gap_slope_with_log_volume_eV": -1.7, "least_direct_gap_slope_with_log_volume_eV": -2.32, "log_moment_slope_with_log_volume": 0.24, "hydrostatic_bulk_modulus_GPa": 103}, "structure": {"cell": {"a": 7.547, "c": 14.066}, "sites": [["Zn", "6c", 0, 0, 0.1266], ["Mn", "18f", 0.0493, 0.2443, 0.6647], ["O", "6c", 0, 0, 0.2646], ["O", "18f", 0.0448, 0.2386, 0.4017], ["O", "18f", 0.0542, 0.2594, 0.9268]], "relaxed_in": "r²SCAN+U+rVV10 (U = 1.7 eV on Mn)", "starting_structure": "a calculated one from the Materials Project"}, "ground_state": {"method": "r²SCAN+U+rVV10", "program": "dft", "energy_above_hull_meV_per_atom": 31, "band_gap_eV": 2.08, "magnetic_order": "ferromagnetic"}, "notes_on_the_results": {"notes": ["With 2% less and more volume (steps of 0.02 in ln V), and the shape and atoms relaxed, in the same magnetic order, the pressure changes by +2.14 and −1.96 GPa, which is a bulk modulus of 103 GPa. Each 1% of volume changes a by 0.13% and c by 0.73%.", "The r²SCAN+U+rVV10 gap changes by +32 meV when squeezed and by −36 meV when stretched, so dE/d ln V is −1.70 eV and dE/dP is 16.6 meV per GPa.", "The least direct gap changes by +45 meV when squeezed and by −48 meV when stretched, so its dE/d ln V is −2.32 eV and its dE/dP is 22.6 meV per GPa.", "The integral of the spin density's size, which is 0.89 μB per atom, changes by −0.47% when squeezed and by +0.48% when stretched, so d ln m/d ln V is 0.24. The net moment doesn't change.", "The remaining notes are on the crystal's structure and ground state.", "The crystal's relaxation moved far from the starting structure.", "The crystal's strongest bonds, judged by their lengths, formed layers before its relaxation, and now form a three-dimensional network."]}, "run_times": {"this_property": ["r²SCAN+U+rVV10 relaxation in a fixed cell, 5 runs (22 atoms, 162 k-points, spin-polarised): from 11 s (1 step) to 25 s (5 steps) on 16 vCPUs (AMD EPYC), summing to 90 s.", "r²SCAN+U+rVV10 single point with band energies, 3 runs (22 atoms, 162 k-points, spin-polarised): from 11 s (bands at 32 k-points) to 14 s (bands at 33 k-points) on 16 vCPUs (AMD EPYC), summing to 38 s.", "Together these used 34 vCPU-minutes."]}}